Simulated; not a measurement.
{"formula": "Cs2KCrCl6", "space_group": "Fm-3m", "property": "effective masses", "method": {"name": "r²SCAN+U+rVV10 without spin–orbit coupling or phonons, as the bare bands' conductivity masses, averaged over each edge's carriers at 300 K", "program": "The DFT code and BoltzTraP2 26.3.1"}, "notes": ["The distance to the next band is the least at one k-point, among the states within 0.1 eV of the edge.", "The masses are averaged over magnetic domains.", "The moments are held in their order, which a real crystal may have lost at 300 K. Another order, even of nearly the same energy, can halve or double a heavy mass.", "These masses can depend strongly on the U, and with the same U two codes differed by a quarter in one of our tests. Real carriers in such a crystal may hop as small polarons, which are left out.", "The remaining notes are on the crystal's structure and ground state.", "In our tests on five chlorides and bromides, the gap in r²SCAN with a U was up to 1.5 eV too narrow.", "r²SCAN+U+rVV10 can choose the wrong magnetic order, or give one to a crystal that really has none."], "caution": "Some of these results are doubtful; see the notes after them.", "values": {"electron_mass_mₑ": 9.5, "electron_density_of_states_mass_mₑ": 10, "effective_density_of_conduction_states_at_300_K_per_cm3": 7.9e+20, "distance_to_the_next_conduction_band_of_its_spin_eV": 0.0, "hole_mass_mₑ": 11, "hole_density_of_states_mass_mₑ": 21, "effective_density_of_valence_states_at_300_K_per_cm3": 2.5e+21, "distance_to_the_next_valence_band_of_its_spin_eV": 0.0}, "structure": {"cell": {"a": 10.567}, "sites": [["Cs", "8c", 0.25, 0.25, 0.25], ["K", "4a", 0, 0, 0], ["Cr", "4b", 0.5, 0.5, 0.5], ["Cl", "24e", 0.2771, 0, 0]], "relaxed_in": "r²SCAN+U+rVV10 (U = 1 eV on Cr)", "starting_structure": "a calculated one from the Materials Project"}, "ground_state": {"method": "r²SCAN+U+rVV10", "program": "dft", "energy_above_hull_meV_per_atom": 0, "magnetic_order": "antiferromagnetic"}, "notes_on_the_results": {"notes": ["The magnetic cell is twice as large as the crystal's primitive cell. That folds the bands, so the next band can be the same one, brought from another wavevector.", "The remaining notes are on the crystal's structure and ground state.", "The spins lie 7.5 Å or more apart and hardly couple, so they would be paramagnetic at all but the lowest temperatures."], "on_the_method": {"known_error": "We have no test on magnets or on bands as narrow as its electrons' and holes', whose masses depend strongly on the functional and the U, and whose real carriers often hop as small polarons."}}, "run_times": {"this_property": ["r²SCAN+U+rVV10 single point with band energies, 5 runs (20 atoms, 64 k-points, spin-polarised): from 12 s (bands at 16 k-points) to 94 s (bands at 259 k-points) on 16 vCPUs (AMD EPYC), summing to 5.0 min.", "BoltzTraP2, band interpolation and Boltzmann transport (20 atoms, 32 bands, 357 irreducible k-points): 7 s on 4 vCPUs (Intel Xeon).", "Together these used 81 vCPU-minutes."]}}